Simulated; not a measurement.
{"formula": "Ba3In2MoO9", "space_group": "Immm", "property": "refractive index and optical absorption", "method": {"name": "r²SCAN by independent particles, moved to HSE06's gap, without excitons, local fields, phonons or spin–orbit coupling", "program": "dft", "known_error": "In our tests on 54 crystals with direct gaps over 1.2 eV, it missed the refractive index measured below the gap by 3% on average, while Abbe numbers were about a quarter too high, and absorption near the edge was often only half the measured."}, "notes": ["The onsets share the error of HSE06's gap. In our tests on 25 oxides of early transition metals to which it gave 2 to 4 eV, HSE06 missed the measured gap, mostly an edge of absorption, by 0.4 eV on average, and was usually too wide.", "Coordinates of k are in the reciprocal axes of the conventional cell.", "The remaining notes are on the crystal's structure and ground state.", "The gap in r²SCAN is typically 20 to 30% too narrow, by our tests."], "caution": "The crystal's structure or ground state is in some doubt; see the notes after the results.", "values": {"refractive_index_at_long_wavelengths": 2.15, "electronic_permittivity": 4.63, "refractive_index_at_589_nm": 2.23, "refractive_index_at_589_nm_by_polarisation": {"along a": 2.23, "along b": 2.24, "along c": 2.23}, "birefringence_at_long_wavelengths": 0.012, "birefringence_at_589_nm": 0.015, "abbe_number": 18, "onset_of_direct_absorption_at_1_per_μm_eV": 3.45, "onset_above_band_gap_eV": 0.5, "onset_of_direct_absorption_at_10_per_μm_eV": 3.84, "direct_absorption_at_589_nm_per_μm": 0, "efficiency_of_an_ideal_solar_cell_0.5_μm_thick_by_direct_absorption_percent": 2.1}, "structure": {"cell": {"a": 5.889, "b": 8.325, "c": 17.669}, "sites": [["Ba", "4g", 0, 0.2345, 0], ["Ba", "8l", 0, 0.2583, 0.3375], ["In", "2b", 0, 0.5, 0.5], ["In", "2c", 0.5, 0.5, 0], ["In", "4i", 0, 0, 0.1702], ["Mo", "4j", 0.5, 0, 0.3335], ["O", "4h", 0, 0.2424, 0.5], ["O", "8l", 0, 0.2696, 0.1715], ["O", "8m", 0.2495, 0, 0.0872], ["O", "8m", 0.2631, 0, 0.2564], ["O", "8m", 0.2718, 0, 0.4096]], "relaxed_in": "r²SCAN", "starting_structure": "a guess, made by putting other elements into another crystal's structure, and relaxing or resizing it with learned potentials"}, "ground_state": {"method": "r²SCAN", "program": "dft", "energy_above_hull_meV_per_atom": 0, "magnetic_order": "none"}, "notes_on_the_results": {"notes": ["Every transition is moved up by 0.93 eV, which makes the least direct gap 3.00 eV, as in HSE06. The band gap in HSE06 is 2.95 eV, and without phonons nothing is absorbed between the two.", "The transition across r²SCAN's least direct gap, at the zone-boundary point k = (0, 0, 1), is forbidden or nearly so: its Kane energy 2|p|²/m is under 0.01 eV. The first transition at that point whose mean Kane energy is 1 eV or more lies 1.70 eV higher.", "Direct absorption that is under 1 per μm, but can still matter in a thick piece, begins at the least direct gap of 3.00 eV.", "Some polarisation reaches 1 per μm at 3.26 eV, and at 3.53 eV all of them do, a spread of 0.26 eV. By axis, it is first reached at 3.26 eV along a, 3.49 eV along b and 3.53 eV along c. In between, the strongest absorption falls back to 1.2 per μm, at 3.40 eV.", "Up to 10 eV, the mean ε₂, smoothed, has peaks of 5.9 at 5.2 eV and 4.8 at 8.5 eV.", "Sunlight (AM1.5G) offers 2.1 mA/cm² above the band gap of 2.95 eV, of which a film 500 nm thick on a mirror, with no reflection at its front, absorbs 0.9 by direct transitions. With only the radiative loss of a perfect absorber with that gap, a film's efficiency would be 2.1%.", "The remaining notes are on the crystal's structure and ground state.", "Learned potentials relaxed some other structures of this formula and put them higher, and DFT didn't calculate them, so one may still be lower."]}, "run_times": {"this_property": ["HSE06 single point with band energies (30 atoms, 32 k-points, bands at 4 k-points): 73 s on 16 vCPUs (AMD EPYC).", "r²SCAN single point with independent-particle optics, 2 runs (30 atoms, 48 k-points): 54 s (1 k-point for the optics, 83 empty bands) and 30 min (132 empty bands) on 4 vCPUs (AMD EPYC).", "Together these used 2.4 vCPU-hours."]}}